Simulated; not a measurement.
{"formula": "Co2Ga2Ge", "space_group": "P-3m1", "property": "vacancy", "of": {"defect": "Co vacancy", "charge": 0}, "method": {"name": "r²SCAN supercell, relaxed in a fixed cell", "program": "dft", "known_error": "In 25 pure metals the vacancy's energy was 0.3 eV from the measured one on average and up to 1.1 eV off; no alloy or metallic compound was checked, and of magnetic compounds only two oxides, whose O vacancies were 0.3 and 0.9 eV too high."}, "notes": ["It is in a supercell of 60 atoms that repeats every 9.3 Å.", "In the compound the chemical potential of Co is at most its element's, and wherever it is lower, the vacancy costs less by as much.", "The remaining notes are on the crystal's structure and ground state.", "r²SCAN puts the magnetic metals Cr, Fe and Co too low in energy beside many of their compounds, so one that has been made can seem unstable, most of all where that element is among its competing phases."], "structure": {"cell": {"a": 3.952, "c": 4.909}, "sites": [["Co", "2d", "1/3", "2/3", 0.137], ["Ga", "2d", "1/3", "2/3", 0.6334], ["Ge", "1a", 0, 0, 0]], "relaxed_in": "r²SCAN", "starting_structure": "a calculated one from the Alexandria database"}, "values": {"formation_energy_with_its_atom_put_in_its_element_eV": 0.25, "the_same_with_no_atom_moved_eV": 0.37, "element_as": "ferromagnetic fcc Co (space group Fm-3m, lower in r²SCAN than its usual form)", "change_of_net_moment_muB": 0.0}, "ground_state": {"method": "r²SCAN", "program": "dft", "energy_above_hull_meV_per_atom": 16, "magnetic_order": "none"}, "notes_on_the_results": {"notes": ["Relaxing moves the nearest atoms: 3 Ge by 0.01 Å outwards; 5 Ga by 0.01 Å inwards on average; 3 Co by 0.03 Å inwards.", "A learned potential (PET-OMat) gave DFT its first guess, and found no other low minimum by pushing the atoms around this vacancy."]}, "run_times": {"this_property": ["The learned potential PET-OMat, relaxations of a supercell with a vacancy (59 atoms, 1 defect position): 33 s on 16 vCPUs (AMD EPYC).", "r²SCAN relaxation in a fixed cell, 2 runs (3×3×3 k-mesh, 4 steps): 45 s (59 atoms) and 85 s (60 atoms) on 16 vCPUs (AMD EPYC).", "r²SCAN single point, 4 runs (59 atoms): from 28 s (3×3×3 k-mesh) to 2.2 min (196 k-points) on 16 vCPUs (AMD EPYC), summing to 6.7 min.", "r²SCAN single point, 2 runs (5 atoms): 6 s (324 k-points) and 18 s (2,352 k-points) on 4 vCPUs (AMD EPYC).", "Together these used 2.5 vCPU-hours.", "Its runs, timed or not, include those on the perfect crystal, but not any shared ones behind its element's energy."]}}